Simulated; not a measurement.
{"formula": "Mg2V2O7", "space_group": "C2/c", "property": "effective masses", "method": {"name": "r²SCAN without spin–orbit coupling or phonons, as the bare bands' conductivity masses, averaged over each edge's carriers at 300 K", "program": "The DFT code and BoltzTraP2 26.3.1"}, "notes": ["A carrier's mass is the harmonic mean over directions.", "The distance to the next band is the least at one k-point, among the states within 0.1 eV of the edge.", "A density-of-states mass gives the effective density of states at 300 K, and can lie under the conductivity mass where a band isn't parabolic.", "Coordinates of k are in the reciprocal axes of the conventional cell.", "The remaining notes are on the crystal's structure and ground state.", "In our tests on thirteen oxides of pentavalent V, the gap in r²SCAN was from 13% narrower than the measured one to 30% wider, and more often wider."], "caution": "Some of these results are doubtful; see the notes after them.", "values": {"electron_mass_mₑ": 5.0, "electron_masses_by_direction_mₑ": {"at 7° from a": 3.0, "at 7° from the normal to the ab plane": 4.7, "along b": 18}, "electron_density_of_states_mass_mₑ": 7.7, "effective_density_of_conduction_states_at_300_K_per_cm3": 5.4e+20, "conduction_bottom_at": "zone-boundary point k = (0.5, 0.5, 0)", "distance_to_the_next_conduction_band_eV": 0.02, "hole_mass_mₑ": 7.9, "hole_masses_by_direction_mₑ": {"along b": 5.0, "at 18° from the normal to the bc plane": 10, "at 18° from c": 12}, "hole_density_of_states_mass_mₑ": 6.8, "effective_density_of_valence_states_at_300_K_per_cm3": 4.4e+20, "valence_top_at": "Γ", "distance_to_the_next_valence_band_eV": 0.0}, "structure": {"cell": {"a": 7.51, "b": 8.291, "c": 10.124, "beta": 111.64}, "sites": [["Mg", "8f", 0.1764, 0.0742, 0.4792], ["V", "8f", 0.2413, 0.2609, 0.7926], ["O", "4e", 0, 0.6781, 0.25], ["O", "8f", 0.1112, 0.094, 0.1042], ["O", "8f", 0.2203, 0.2638, 0.3628], ["O", "8f", 0.2221, 0.4105, 0.1177]], "relaxed_in": "r²SCAN", "starting_structure": "a guess, made by putting other elements into another crystal's structure, and relaxing or resizing it with learned potentials"}, "ground_state": {"method": "r²SCAN", "program": "dft", "energy_above_hull_meV_per_atom": 9, "magnetic_order": "none"}, "notes_on_the_results": {"notes": ["The remaining notes are on the crystal's structure and ground state.", "The crystal lies 9 meV per atom above another structure of this formula, a measured one (COD 9009746) in space group P2_1/c."], "on_the_method": {"known_error": "We have no test on bands as narrow as its electrons' and holes', whose masses depend strongly on the functional, and whose real carriers often hop as small polarons."}}, "run_times": {"this_property": ["r²SCAN single point with band energies, 4 runs (22 atoms, 30 k-points): from 8 s (bands at 56 k-points) to 24 s (bands at 320 k-points) on 16 vCPUs (AMD EPYC), summing to 71 s.", "r²SCAN single point with band energies (22 atoms, 30 k-points, bands at 15 k-points): 11 s on 4 vCPUs (AMD EPYC).", "BoltzTraP2, band interpolation and Boltzmann transport (22 atoms, 11 bands, 322 irreducible k-points): 6 s on 4 vCPUs (Intel Xeon).", "Together these used 20 vCPU-minutes."]}}